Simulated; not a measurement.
{"material": "amorphous SiO₂/largely crystalline HfO₂ with an oxide layer of 75% U and 25% Te", "family": "dipole layers between amorphous silica and largely crystalline hafnia", "design": {"dopant": "Te", "codopant": "U", "share": 75}, "added_cations_1e14_per_cm2": {"Te": 1.81, "U": 5.44}, "method": "Learned potentials made this structure. NEP89 quenched the two films, and PET-MAD relaxed them, and then, with every mass set to 25 u, melted the middle of the stack at 5000 K, held it at 3200 K for 4.5 ps, cooled it to 1400 K in 9 ps and then to 100 K, and relaxed it. r²SCAN at 500 eV (PAW, Γ point, dipole correction) then relaxed it for up to 12 steps, towards 0.12 eV/Å. Atoms tagged 0 stayed where the potentials put them, and those tagged 2 moved as one body. The undoped stacks' and crystalline oxides' values were calculated beforehand in the DFT code, with the same PAW files. A threshold shift is the vacuum step of a blank, which is the same stack with a layer of HfO₂, less this stack's.", "check_against_measurements": "This method missed its check: for six elements, differences between mean shifts were 0.32 V off, where 0.25 was allowed and predicting no change gives 0.44. That supports a large change's direction, and not its size. The other quantities are unchecked. No measured shift was compared for Te. No measured shift was compared for U.", "limits": "There is no silicon channel, gate metal or fixed charge, and the layer was put at the interface by hand. The potentials have no explicit long-range electrostatics. PET-MAD's energies favour large dipoles more than r²SCAN's do, so it probably exaggerates differences between layers. The slab's free faces can set its gap. The melt's height is fixed by an assumed volume for each oxide, which the added thickness mostly repeats.", "note": "This is one small glass. Its step scatters from glass to glass by 0.6 to 1.2 V, depending on the layer, so only the mean of many is a prediction. A state's shares are as the DFT code divides it among the atoms, and another division would give other shares.", "zero_of_the_shifts": "The blank only adds HfO₂ to HfO₂, which should shift nothing, yet its vacuum step lies 0.26 ± 0.05 V from that of the stack with no layer, for an unknown cause. So the zero of these shifts is unsure by about that much, and those from the blank were mostly more negative than the measured ones.", "threshold_shift_of_all_cells_V": {"mean": -0.305, "standard_error": 0.071, "cells": 121, "mean_from_the_stack_with_no_layer": -0.029}, "r2SCAN": {"vacuum_step_hafnia_less_silica_eV": -0.442, "slab_gap_eV": 0.847, "highest_filled_state_shares": {"Si": 0.0, "O": 0.94, "Hf": 0.04, "U": 0.01, "Te": 0.01}, "lowest_empty_state_shares": {"Si": 0.0, "O": 0.08, "Hf": 0.0, "U": 0.92, "Te": 0.0}, "threshold_shift_V": -1.391, "largest_force_left_eV_per_angstrom": 0.572, "dopants": {"Te": {"effective_coordination_number": 3.09, "oxygen_bond_angstrom": 1.911, "share_of_its_oxygens_on_Si": 0.29, "share_of_its_oxygens_on_Hf": 0.57}, "U": {"effective_coordination_number": 4.87, "oxygen_bond_angstrom": 2.039, "share_of_its_oxygens_on_Si": 0.23, "share_of_its_oxygens_on_Hf": 0.67}}, "Si_O_Si_bridges": 42, "oxygens_on_one_Si": 12, "O_O_bonds": 0}, "structure_from_the_learned_potentials": {"cell_angstrom": [10.5, 10.5, 31.0], "elements": "Si O O O O Si O Si O O O O O O O O Si O O O O Si Si O Si Si Si Si O O O O O O O O O Si O O O Si Si O O O Si O Si Si Si Si O O Si O O O O O O O Si Si O O Si Si O Si O O Hf O O O Hf O O Hf O Hf Hf Hf O O O Hf Hf Hf O O O O O O O O O O O Hf O Hf Hf O O O Hf Hf O Hf O Hf O O O O O Hf Hf O O O O O Hf O O O O Hf Hf O Hf O O O O O O O Hf Hf U Te O O O O O O U O O O U O O O O O Te O O O U O U O U O O O", "tags": "111110011001101000000000011101110111111111001001100110110110101100000001212111111121211212121212122122221121111111212222212221112212211122221222111111111111111111111111111111", "positions_angstrom": [[4.234, 0.112, 12.262], [8.301, 9.552, 12.899], [0.749, 3.603, 16.718], [7.454, 4.378, 20.484], [2.876, 0.188, 13.121], [8.188, 0.898, 7.066], [1.486, 5.811, 5.417], [5.497, 2.415, 13.693], [0.058, 5.778, 12.224], [5.612, 6.841, 7.413], [10.018, 4.666, 8.676], [8.803, 2.791, 11.471], [9.677, 6.028, 19.642], [2.063, 1.444, 8.037], [8.954, 9.272, 10.43], [3.98, 1.221, 6.088], [5.26, 0.381, 6.659], [0.76, 6.857, 7.732], [5.217, 0.581, 8.26], [10.128, 4.132, 6.17], [8.543, 2.496, 7.392], [6.962, 6.324, 8.212], [1.515, 7.2, 6.326], [6.756, 0.891, 6.254], [4.861, 9.972, 9.368], [1.245, 4.857, 11.588], [10.23, 2.13, 11.149], [4.048, 6.41, 15.781], [9.312, 0.175, 6.092], [2.55, 5.008, 12.526], [6.571, 7.299, 11.644], [5.01, 5.201, 11.75], [3.102, 7.544, 6.54], [3.009, 8.111, 11.626], [4.089, 0.044, 10.638], [0.514, 1.931, 14.3], [6.287, 9.428, 9.955], [9.723, 5.881, 13.639], [1.582, 10.313, 10.19], [10.418, 1.719, 9.574], [6.409, 5.603, 9.545], [8.146, 3.744, 12.587], [1.259, 4.335, 6.13], [4.125, 8.691, 8.675], [1.506, 5.518, 10.083], [7.865, 5.227, 7.346], [2.407, 1.551, 6.407], [0.277, 8.718, 12.127], [1.042, 7.548, 15.548], [0.943, 5.465, 8.553], [9.067, 4.085, 7.425], [7.758, 9.173, 9.362], [6.929, 3.087, 13.348], [0.387, 9.993, 7.956], [9.522, 9.733, 11.888], [9.186, 4.294, 13.756], [1.448, 0.438, 5.711], [10.17, 0.724, 11.954], [1.437, 5.819, 18.391], [7.754, 7.709, 8.645], [0.851, 3.274, 11.477], [8.077, 10.421, 8.411], [6.385, 5.757, 11.143], [4.078, 5.036, 13.069], [0.643, 8.482, 5.773], [5.111, 9.277, 6.334], [0.287, 9.986, 6.333], [4.492, 8.036, 7.218], [2.027, 2.975, 5.673], [0.948, 0.635, 8.957], [1.867, 4.512, 7.633], [5.064, 1.497, 12.449], [8.447, 9.731, 24.045], [5.909, 9.976, 17.652], [4.566, 9.724, 25.531], [5.214, 7.242, 16.51], [2.186, 2.208, 20.349], [8.482, 1.194, 14.838], [2.738, 2.098, 15.441], [1.78, 0.274, 14.776], [1.077, 0.65, 21.002], [9.424, 0.876, 21.051], [0.612, 0.969, 25.142], [2.051, 9.149, 20.601], [7.332, 0.982, 23.761], [6.034, 9.793, 21.501], [6.655, 9.162, 15.077], [5.864, 0.977, 25.155], [9.12, 7.88, 20.99], [3.204, 6.215, 24.051], [3.443, 9.728, 21.964], [1.757, 9.717, 25.569], [3.892, 1.073, 19.909], [4.566, 6.218, 25.532], [8.715, 6.165, 21.977], [1.758, 6.214, 25.569], [7.994, 6.615, 17.446], [7.011, 6.23, 25.583], [1.761, 2.716, 25.568], [3.275, 2.466, 21.934], [4.616, 4.474, 23.567], [0.614, 7.968, 25.146], [4.612, 0.972, 23.57], [0.613, 4.467, 25.145], [10.151, 9.649, 17.866], [8.346, 9.574, 16.827], [4.569, 2.726, 25.524], [6.041, 2.625, 21.944], [5.056, 1.004, 21.593], [9.523, 4.5, 21.167], [1.014, 8.93, 14.75], [7.008, 0.546, 16.141], [3.935, 9.008, 19.472], [2.472, 5.469, 20.143], [9.859, 0.981, 23.558], [5.984, 6.548, 21.959], [9.864, 7.976, 23.562], [4.616, 7.967, 23.573], [9.816, 9.731, 25.516], [5.863, 4.477, 25.157], [8.449, 6.23, 24.05], [9.827, 0.551, 19.153], [7.334, 7.979, 23.765], [7.012, 2.728, 25.577], [7.009, 9.728, 25.574], [8.776, 8.554, 19.138], [5.8, 4.604, 21.713], [9.41, 3.496, 19.147], [2.085, 0.967, 23.754], [9.818, 6.225, 25.524], [9.059, 2.691, 21.879], [8.447, 2.731, 24.046], [3.202, 9.718, 24.052], [2.109, 1.509, 18.206], [5.005, 8.131, 21.3], [8.125, 1.949, 17.171], [9.861, 4.479, 23.561], [2.09, 7.966, 23.761], [7.334, 4.484, 23.766], [2.086, 4.466, 23.755], [0.508, 8.04, 20.956], [9.82, 2.727, 25.518], [5.865, 7.974, 25.159], [3.202, 2.719, 24.047], [3.66, 10.458, 18.066], [1.529, 8.395, 10.666], [4.272, 4.858, 20.567], [4.51, 1.758, 17.434], [7.667, 5.017, 11.734], [4.442, 6.246, 14.136], [0.267, 0.508, 16.398], [4.435, 3.645, 13.804], [6.748, 8.222, 13.435], [5.699, 1.552, 15.027], [5.222, 9.411, 12.821], [8.946, 4.538, 16.575], [2.918, 3.108, 17.038], [3.85, 4.897, 16.383], [1.118, 4.158, 20.898], [3.012, 7.194, 21.053], [7.549, 1.425, 20.022], [0.29, 6.251, 14.808], [7.534, 2.992, 19.014], [0.153, 7.67, 16.921], [1.613, 9.469, 18.65], [3.124, 10.078, 16.216], [6.939, 8.139, 17.791], [2.86, 3.743, 18.94], [10.11, 5.462, 17.723], [2.576, 7.101, 15.829], [9.791, 2.315, 15.758], [8.425, 6.86, 13.733], [6.146, 7.655, 19.518], [8.729, 9.694, 21.838]]}, "structure_after_r2SCAN": {"cell_angstrom": [10.5, 10.5, 31.0], "elements": "Si O O O O Si O Si O O O O O O O O Si O O O O Si Si O Si Si Si Si O O O O O O O O O Si O O O Si Si O O O Si O Si Si Si Si O O Si O O O O O O O Si Si O O Si Si O Si O O Hf O O O Hf O O Hf O Hf Hf Hf O O O Hf Hf Hf O O O O O O O O O O O Hf O Hf Hf O O O Hf Hf O Hf O Hf O O O O O Hf Hf O O O O O Hf O O O O Hf Hf O Hf O O O O O O O Hf Hf U Te O O O O O O U O O O U O O O O O Te O O O U O U O U O O O", "tags": "111110011001101000000000011101110111111111001001100110110110101100000001212111111121211212121212122122221121111111212222212221112212211122221222111111111111111111111111111111", "positions_angstrom": [[4.231, 0.012, 12.27], [8.113, 9.577, 12.866], [0.578, 2.95, 16.876], [7.516, 4.254, 20.632], [2.916, 0.173, 13.18], [8.188, 0.898, 7.066], [1.486, 5.811, 5.417], [5.612, 2.317, 13.592], [0.06, 5.874, 12.133], [5.612, 6.841, 7.413], [10.018, 4.666, 8.676], [8.737, 3.082, 11.2], [10.426, 5.794, 19.714], [2.063, 1.444, 8.037], [8.93, 9.245, 10.449], [3.98, 1.221, 6.088], [5.26, 0.381, 6.659], [0.76, 6.857, 7.732], [5.217, 0.581, 8.26], [10.128, 4.132, 6.17], [8.543, 2.496, 7.392], [6.962, 6.324, 8.212], [1.515, 7.2, 6.326], [6.756, 0.891, 6.254], [4.861, 9.972, 9.368], [1.212, 4.864, 11.55], [10.103, 2.243, 11.013], [4.192, 6.212, 15.709], [9.312, 0.175, 6.092], [2.473, 4.905, 12.556], [6.548, 7.343, 11.665], [4.76, 5.37, 11.524], [3.102, 7.544, 6.54], [2.842, 8.168, 11.712], [4.049, -0.027, 10.646], [0.47, 1.579, 14.404], [6.284, 9.434, 9.951], [9.778, 5.891, 13.594], [1.508, 10.342, 10.243], [10.393, 1.744, 9.488], [6.474, 5.605, 9.564], [8.123, 3.756, 12.541], [1.259, 4.335, 6.13], [4.125, 8.691, 8.675], [1.535, 5.519, 10.065], [7.865, 5.227, 7.346], [2.407, 1.551, 6.407], [0.195, 8.985, 12.273], [1.181, 7.332, 15.604], [0.943, 5.465, 8.553], [9.067, 4.085, 7.425], [7.751, 9.17, 9.356], [7.144, 2.787, 13.335], [0.387, 9.993, 7.956], [9.365, 9.852, 11.9], [9.224, 4.323, 13.612], [1.448, 0.438, 5.711], [9.835, 0.9, 11.876], [1.646, 5.076, 17.988], [7.754, 7.709, 8.645], [0.781, 3.295, 11.427], [8.077, 10.421, 8.411], [6.246, 5.825, 11.134], [4.041, 4.983, 12.93], [0.643, 8.482, 5.773], [5.111, 9.277, 6.334], [0.287, 9.986, 6.333], [4.492, 8.036, 7.218], [2.027, 2.975, 5.673], [0.948, 0.635, 8.957], [1.867, 4.512, 7.633], [5.191, 1.316, 12.413], [8.518, 9.478, 24.115], [5.87, 9.714, 17.666], [4.638, 9.471, 25.602], [5.485, 7.009, 16.271], [2.32, 2.092, 20.437], [8.386, 0.878, 15.071], [2.77, 2.145, 15.561], [1.843, 0.116, 14.848], [1.14, 0.594, 21.02], [9.525, 0.648, 21.164], [0.684, 0.717, 25.212], [2.044, 9.073, 20.592], [7.403, 0.729, 23.832], [6.014, 9.468, 21.36], [6.608, 9.277, 15.025], [5.935, 0.724, 25.226], [9.042, 7.781, 21.239], [3.276, 5.962, 24.121], [3.479, 9.459, 22.009], [1.829, 9.464, 25.64], [3.983, 0.867, 19.971], [4.638, 5.966, 25.603], [8.902, 5.947, 22.019], [1.83, 5.962, 25.64], [8.141, 6.059, 17.901], [7.083, 5.978, 25.654], [1.833, 2.463, 25.639], [3.382, 2.186, 22.042], [4.688, 4.222, 23.638], [0.686, 7.715, 25.217], [4.684, 0.719, 23.64], [0.685, 4.214, 25.216], [10.232, 9.348, 17.937], [8.254, 9.056, 16.948], [4.641, 2.474, 25.595], [5.997, 2.468, 21.688], [5.097, 0.747, 21.657], [9.586, 4.263, 21.219], [1.182, 8.742, 14.851], [6.705, 0.539, 16.287], [4.004, 8.916, 19.474], [2.288, 5.295, 19.969], [9.931, 0.729, 23.628], [6.136, 6.409, 21.815], [9.935, 7.723, 23.633], [4.688, 7.714, 23.643], [9.888, 9.478, 25.586], [5.935, 4.224, 25.228], [8.521, 5.978, 24.121], [9.81, 0.127, 19.271], [7.406, 7.726, 23.835], [7.084, 2.475, 25.648], [7.081, 9.475, 25.645], [8.592, 8.179, 19.335], [5.7, 4.465, 21.796], [9.289, 3.41, 19.152], [2.157, 0.714, 23.824], [9.889, 5.972, 25.594], [9.146, 2.476, 21.946], [8.519, 2.478, 24.117], [3.274, 9.465, 24.123], [2.218, 1.483, 18.308], [4.92, 7.881, 21.273], [7.958, 1.773, 17.324], [9.933, 4.226, 23.632], [2.162, 7.713, 23.831], [7.406, 4.231, 23.837], [2.158, 4.214, 23.826], [0.339, 8.304, 21.011], [9.891, 2.474, 25.588], [5.937, 7.722, 25.23], [3.274, 2.466, 24.118], [3.752, 10.305, 18.096], [1.344, 8.459, 10.801], [3.922, 4.893, 21.106], [4.69, 1.559, 17.434], [7.311, 5.012, 11.99], [4.434, 6.122, 14.048], [0.223, 0.164, 16.527], [4.608, 3.591, 13.513], [6.719, 8.171, 13.512], [5.647, 1.568, 15.008], [5.148, 9.256, 12.83], [9.186, 4.438, 16.329], [2.989, 3.074, 17.17], [4.057, 4.697, 16.318], [1.172, 3.802, 20.841], [2.762, 7.125, 20.702], [7.707, 1.22, 20.128], [0.427, 6.153, 14.716], [7.427, 2.81, 19.233], [0.265, 7.372, 16.983], [1.675, 9.311, 18.607], [3.258, 10.015, 16.205], [7.009, 7.85, 17.882], [3.318, 3.621, 19.087], [10.036, 5.208, 17.803], [2.723, 6.895, 15.915], [9.711, 1.98, 15.904], [8.516, 6.92, 13.75], [5.882, 7.226, 19.262], [8.626, 9.569, 21.987]]}, "run_times": ["melt and quench of 2 cells with the learned potential PET-MAD, 64 runs (174 atoms): 2,227 to 6,177 s each on 4 vCPUs (AMD EPYC, Intel Xeon).", "r²SCAN relaxation, 127 runs (174 atoms): 573 to 6,241 s each on 16 vCPUs (AMD EPYC, Intel Xeon).", "HSE06 single point, 4 runs (174 atoms): 844 to 1,177 s each on 16 vCPUs (AMD EPYC)."]}